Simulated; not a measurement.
{"formula": "Sc4ZrSb5", "space_group": "Immm", "property": "orbital make-up of the electronic states", "method": {"name": "r²SCAN+rVV10, with Löwdin's projections of the states", "program": "our DFT code", "known_error": "In our tests on 61 crystals, our DFT code and VASP agreed within 0.05 eV on a centre and 1 point on a share nine times in ten, but another choice of orbitals often changes a share by 10 to 60% of itself, and typically moves a centre by 0.1 eV, or by 0.3 for an early metal's d and 0.7 for a metal's p."}, "notes": ["Our DFT code projects the states on free atoms' orbitals, made orthogonal by Löwdin's method, and our own script averages over energy, so counts and shares are approximate.", "A shell's centre is the mean energy of the middle 80% of its filled states, over all its element's atoms, and its marks are the means around their 10% and 90% points. Its count includes its share of the bonds, so a formally empty shell has one too.", "Energies are from the Fermi level, and states are counted down to −17 eV. A shell may have gaps between its marks, so its centre is a mean and needn't be a level. Weight in a distant band can pull a mark far out, and the centre too.", "Densities of states are of both spins, and are converged to about 5%, except beside narrow peaks and in dips. Those at the Fermi level are averaged over about 0.1 eV, so beside a steep edge they take in its tail.", "The rest of the states lies in shells that aren't named, such as most elements' outer s, or in no orbital, as between the atoms. Most metals' empty p shells aren't projected on, so their neighbours' counts and shares take in part of that weight.", "The d shell of Sc is wide enough to take in part of the neighbours' states, so its weight in the filled states and at the Fermi level can be too high.", "These states are calculated without spin–orbit coupling, which would split Sb 5p."], "structure": {"cell": {"a": 4.13, "b": 5.841, "c": 20.702}, "sites": [["Sc", "4i", 0, 0, 0.2001], ["Sc", "4i", 0, 0, 0.3996], ["Zr", "2a", 0, 0, 0], ["Sb", "2d", 0.5, 0, 0.5], ["Sb", "4j", 0.5, 0, 0.1004], ["Sb", "4j", 0.5, 0, 0.3002]], "relaxed_in": "r²SCAN+rVV10", "starting_structure": "a calculated one from the Alexandria database"}, "values": {"filled_shells": {"Sc 3d": {"electrons_per_atom": 1.8, "centre_eV": -2.46, "lower_mark_eV": null, "upper_mark_eV": -0.9}, "Zr 4d": {"electrons_per_atom": 3.0, "centre_eV": -2.77, "lower_mark_eV": null, "upper_mark_eV": -0.6}, "Sb 5s": {"electrons_per_atom": 1.6, "centre_eV": -9.73, "lower_mark_eV": -10.5, "upper_mark_eV": -8.4}, "Sb 5p": {"electrons_per_atom": 3.9, "centre_eV": -2.92, "lower_mark_eV": -4.5, "upper_mark_eV": -1.5}}, "states_at_the_fermi_level_per_eV_per_atom": 0.25, "mean_states_per_eV_per_atom_in_ranges_from_the_fermi_level": {"−1.5 to 0 eV": 0.23, "−0.3 to 0 eV": 0.23, "0 to 0.3 eV": 0.29, "0 to 1.5 eV": 0.78}, "shares_at_the_fermi_level_percent": {"Sc 3d": 44, "Zr 4d": 31, "Sb 5p": 18, "the rest": 5}, "states_at_the_fermi_level_per_eV_per_atom_of_its_element": {"Sc 3d": 0.28, "Zr 4d": 0.8, "Sb 5s": 0.002, "Sb 5p": 0.093}}, "ground_state": {"method": "r²SCAN+rVV10", "program": "our DFT code", "energy_above_hull_meV_per_atom": 12, "magnetic_order": "none"}, "notes_on_the_results": {"notes": ["Part of Sc 3d lies far down, among the s bands, which pull its lower mark down to −6.5 eV, so that isn't given as a value.", "Part of Zr 4d lies far down, among the s bands, which pull its lower mark down to −6.8 eV, so that isn't given as a value.", "Within 1.5 eV of the Fermi level the density of states, per eV and atom and averaged over about 0.1 eV, is highest (1.55) at the upper end of that range. Within 1.5 eV of the Fermi level it is lowest (0.15) at −0.60 eV."]}, "run_times": {"this_property": ["Our DFT code, r²SCAN+rVV10 single point with density of states (10 atoms, 9×9×9 k-mesh, 16×16×16 k-mesh for the density of states): 72 s on 16 vCPUs (AMD EPYC)."]}}